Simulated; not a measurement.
{"formula": "Li2LaTa2O7", "space_group": "I4/mmm", "property": "surface energy and work function", "of": {"face": "(1 0 3)", "termination": "half a plane of O, with O at 0.68 Å and Li at 0.83 Å beneath it as cut"}, "method": {"name": "r²SCAN on a slab", "program": "dft", "known_error": "In our r²SCAN tests, work functions were 0.2 eV too low on average and up to 0.7 (37 faces of 16 crystals), and five elements' mean surface energies within 21% of measurement; compounds' are untested."}, "notes": ["The surface stress is rough: in our test on one face of a metal, it went from 0.8 to 1.9 N/m with the mesh and the thickness.", "The cut leaves half of one plane on each side, and a face that ends in a whole plane can have very different values.", "The slab is bare and stoichiometric. A learned potential (PET-OMat) chose its cut and starting positions, from which r²SCAN relaxed it, with its middle held. A reconstruction may have been missed, and no other thickness was tried.", "The values leave out spin–orbit coupling."], "structure": {"cell": {"a": 3.97, "c": 18.243}, "sites": [["Li", "4d", 0, 0.5, 0.25], ["La", "2a", 0, 0, 0], ["Ta", "4e", 0, 0, 0.3854], ["O", "2b", 0, 0, 0.5], ["O", "4e", 0, 0, 0.2824], ["O", "8g", 0, 0.5, 0.0985]], "relaxed_in": "r²SCAN", "starting_structure": "a calculated one from the Materials Project", "slab": {"atoms": 96, "thickness_A": 13.3, "surface_cell": {"a": 3.97, "b": 21.79, "gamma": 90.0}}}, "values": {"surface_energy_J_per_m2": 0.98, "work_function_eV": 2.73, "tensile_surface_stress_averaged_over_directions_N_per_m": 0.5, "outer_atoms_move_out_from_slab_middle_A": {"O": 0.08}}, "ground_state": {"method": "r²SCAN", "program": "dft", "energy_above_hull_meV_per_atom": 53, "magnetic_order": "none"}, "notes_on_the_results": {"notes": ["The cut breaks 9.2 La–O (2.68 to 2.81 Å), 6.9 Ta–O (2.01 to 2.09 Å) and 4.6 Li–O (2.07 Å) bonds per nm², besides 4.6 Li–O (2.76 Å) contacts, for the two new faces together.", "Another cut of this face gives 0.98 J/m², as the mean of its two sides.", "The remaining notes are on the crystal's structure and ground state.", "The ground state's Fermi level lies about 1.4 eV above a gap of about 3.1 eV, with 1 electron between them for every 12 atoms."]}, "run_times": {"this_property": ["The learned potential PET-OMat, first guess at the structure, which DFT may not use (12 atoms): 9 s on 4 vCPUs (Intel Xeon).", "The learned potential PET-OMat, screening and relaxations of candidate slabs, 3 runs (at most 112 atoms): from 2.0 min (1 face) to 10 min (13 faces) on 16 vCPUs, summing to 17 min.", "r²SCAN relaxation in a fixed cell (48 atoms, 40 k-points, cell with vacuum, 11 steps): 9 s on one H100 GPU.", "r²SCAN relaxation in a fixed cell (48 atoms, 49 k-points, cell with vacuum, 10 steps): 89 s on 16 vCPUs (AMD EPYC).", "r²SCAN single point, 4 runs: from 24 s (12 atoms, 1,428 k-points) to 82 s (48 atoms, 70 k-points, cell with vacuum) on 16 vCPUs (AMD EPYC), summing to 2.8 min.", "r²SCAN single point (12 atoms, 1,400 k-points): 58 s on 4 vCPUs (AMD EPYC 9R45).", "r²SCAN relaxation in a fixed cell, 3 runs (cell with vacuum): from 94 s (36 atoms, 40 k-points, 8 steps) to 5.3 min (96 atoms, 20 k-points, 12 steps) on 16 vCPUs (Intel Xeon), summing to 9.8 min.", "r²SCAN single point, 5 runs: from 55 s (24 atoms, 840 k-points) to 1.9 min (72 atoms, 42 k-points, cell with vacuum) on 16 vCPUs (Intel Xeon), summing to 6.8 min.", "Together these used 10 vCPU-hours and 9 s of an H100.", "These runs were for 5 cuts of its faces together."]}}